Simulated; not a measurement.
{"formula": "BaPtZn2Sn", "space_group": "I4mm", "property": "electric field gradients and quadrupole couplings", "method": {"name": "r²SCAN", "program": "dft", "known_error": "These runs use's own PAW data, which differ from the ground state's."}, "notes": ["The gradients are for atoms at rest. Vzz is the tensor's principal value of largest size. A coupling is the size of eQVzz/h, for the isotope's tabulated quadrupole moment Q (Stone, IAEA, INDC(NDS)-0833, 2021).", "Spin–orbit coupling is left out, which can move the gradients at and beside Pt and Sn. In our tests it moved some heavy elements' by next to nothing, and Bi's in Bi₂Se₃ by over half.", "We haven't compared a gradient at Pt with measurement, so the known error doesn't cover it."], "caution": "Some of these results are doubtful; see the notes after them.", "values": {"sites": {"Ba": {"Vzz_1e21_V_per_m2": 4.68, "asymmetry": 0.0, "isotope": "137Ba", "quadrupole_coupling_size_MHz": 26.7, "highest_NQR_line_MHz": 13.3}, "Pt": {"Vzz_1e21_V_per_m2": -4.61, "asymmetry": 0.0, "Vzz_axis": "along c (towards a neighbouring Sn)"}, "Zn": {"Vzz_1e21_V_per_m2": -3.23, "asymmetry": 0.03, "isotope": "67Zn", "quadrupole_coupling_size_MHz": 9.52, "highest_NQR_line_MHz": 2.86}, "Sn": {"Vzz_1e21_V_per_m2": 5.86, "asymmetry": 0.0}}}, "structure": {"cell": {"a": 4.667, "c": 10.665}, "sites": [["Ba", "2a", 0, 0, 0], ["Pt", "2a", 0, 0, 0.3684], ["Zn", "4b", 0, 0.5, 0.2609], ["Sn", "2a", 0, 0, 0.6197]], "relaxed_in": "r²SCAN", "starting_structure": "a calculated one from the Open Quantum Materials Database"}, "ground_state": {"method": "r²SCAN", "program": "dft", "energy_above_hull_meV_per_atom": 91, "magnetic_order": "none"}, "notes_on_the_results": {"notes": ["By Löwdin's projections in the DFT code, Pt's d orbitals hold 9.28 electrons, and dxy + dx²−y² − (dxz + dyz)/2 − dz² is +0.03, with z along the axis of Vzz. These counts move charge from anions to cations, so they compare only between sites with like neighbours, and to about 0.03 electron. A positive imbalance makes Vzz more positive, but uneven p orbitals, which aren't counted, often outweigh it.", "The gradient at Pt is what is left of large parts that cancel.", "At Ba, Zn and Sn, a coarser mesh of k-points may change the gradient by up to a quarter, or by 0.04 × 10²¹ V/m² where it is small."]}, "run_times": {"this_property": ["r²SCAN single point with electric field gradients (5 atoms, 3,888 k-points): 1.9 min on 4 vCPUs (Intel Xeon).", "r²SCAN single point with electric field gradients on a coarser k-mesh as a check (5 atoms, 1,600 k-points): 32 s on 4 vCPUs (Intel Xeon).", "r²SCAN single point (5 atoms, 864 k-points): 27 s on 4 vCPUs (AMD EPYC).", "Together these used 12 vCPU-minutes."]}}